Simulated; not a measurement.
{"formula": "Zr4NbAu3", "space_group": "P4/mmm", "property": "magnetic ground state among collinear orders", "method": {"name": "r²SCAN", "program": "dft", "known_error": "On metals with no moment on V to Ni or in an f shell in our tests, it told rightly whether a magnet has a net moment or is an antiferromagnet in 4 of 7, gave moments to 7 of 18 that have no magnetic order, and made weak magnets' moments several times too large. Its competing phases and elements may have used any of our builds. Put on one zero, their energies agreed within 0.13 meV per atom in nine of ten, but about one magnetic run in fifty ended in another state."}, "notes": ["The moments are spins alone, and a site's is that within a sphere whose radius is about 0.4 of its atom's shortest bond.", "A label such as Zr2 counts that element's sites, in the structure's order.", "The values with spin–orbit coupling rest on a further run, with no atom moved and the spins started along c. All the others leave it out.", "r²SCAN can give a metal moments that are too large, or that the real one lacks, and can choose the wrong order."], "caution": "Some of these results are doubtful; see the notes after them.", "values": {"magnetic_order": "antiferromagnetic", "kind_of_order_is_decided_in_this_method": false, "net_moment_μB_per_formula_unit": 0.0, "site_moments_μB": {"Zr2": [0.43, -0.43], "Au2": [0.04, -0.04]}, "with_spin_orbit": {"sizes_of_spin_moments_μB": {"Zr": {"from": 0.01, "to": 0.41}}}, "without_it_on_the_same_k_points": {"sizes_of_spin_moments_μB": {"Zr": {"from": 0.02, "to": 0.42}}}, "list_of_orders": [{"order": "the ground state's order (spins opposed in all of the Zr2–Zr2 pairs at 3.60 Å and all at 10.65 Å)", "energy_meV_per_magnetic_atom": -33}, {"order": "spins opposed in all of the Zr2–Zr2 pairs at 3.60 Å and none at 10.65 Å", "energy_meV_per_magnetic_atom": -31}, {"order": "spins opposed in none of the Zr2–Zr2 pairs at 3.60 Å and all at 10.65 Å", "energy_meV_per_magnetic_atom": -28}, {"order": "parallel spins", "energy_meV_per_magnetic_atom": -24}, {"order": "no moments", "energy_meV_per_magnetic_atom": 0}]}, "structure": {"cell": {"a": 3.364, "c": 14.156}, "sites": [["Zr", "2g", 0, 0, 0.1209], ["Zr", "2g", 0, 0, 0.3735], ["Nb", "1c", 0.5, 0.5, 0], ["Au", "1d", 0.5, 0.5, 0.5], ["Au", "2h", 0.5, 0.5, 0.2433]], "relaxed_in": "r²SCAN", "starting_structure": "a calculated one from the Alexandria database"}, "ground_state": {"method": "r²SCAN", "program": "dft", "energy_above_hull_meV_per_atom": 77}, "notes_on_the_results": {"notes": ["By their coarse meshes of k-points, the list's energies can be several meV off.", "The magnetic order is undecided, since the lowest states are too close to rank with confidence. One of them has a net moment of 1.9 μB per formula unit, and the values are for another. Spins are parallel out to 3.36 Å, and opposed in all of the Zr2–Zr2 pairs at 3.58 Å and in none at 4.76 Å. The spins form alternating (001) layers, 3.6 to 10.6 Å apart.", "This is the lowest state found from ten collinear starts. The list's distances and energies, per magnetic atom, are from rougher runs with fewer k-points, on the structure relaxed from parallel spins. With the two compared states relaxed and with the full k-points, this state lies 2.0 meV per magnetic atom below parallel spins. The atoms that count as magnetic here are half of the Zr."]}}